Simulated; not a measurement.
{"formula": "AlSb", "space_group": "P6_3mc", "property": "relaxed structure and formation energy", "method": {"name": "r²SCAN+rVV10", "program": "dft", "known_error": "On compounds with a large volume per atom in our tests, it missed measured formation enthalpies by 0.06 eV per atom and volumes by 1.7% on average."}, "notes": ["A learned potential took the relaxation's first steps, and DFT finished it. No distortion of lower symmetry was looked for, except any that an order of spins or orbitals brings, so the crystal may be unstable against one.", "The values with spin–orbit coupling rest on a further run, with no atom moved. All the others leave it out.", "The hull is built from a list of measured and predicted phases of these elements, in the same method. Most of those were relaxed by a learned potential and then loosely by DFT, which in a few left the potential's cell as it was.", "The formation energy is relative to fcc Al and rhombohedral Sb.", "The list of phases keeps few compounds that are far from stable, so others may well be bound, and the lowest mixture would then be lower.", "The relaxed crystal is itself among the listed phases, one from the Materials Project.", "The gap in r²SCAN+rVV10 is typically 20 to 30% too narrow, by our tests.", "With spin–orbit coupling a gap in r²SCAN+rVV10 is usually too narrow, so it needn't be nearer the real one than the gap without."], "structure": {"cell": {"a": 4.34, "c": 7.156}, "sites": [["Al", "2b", "1/3", "2/3", 0], ["Sb", "2b", "1/3", "2/3", 0.3736]], "relaxed_in": "r²SCAN+rVV10", "before_relaxation": {"source": "a calculated one from the Materials Project", "space_group": "P6_3mc", "cell": {"a": 4.362, "c": 7.176}, "sites": [["Al", "2b", "1/3", "2/3", 0], ["Sb", "2b", "1/3", "2/3", 0.3743]]}}, "values": {"formation_energy_eV_per_atom": -0.23, "energy_above_hull_meV_per_atom": 8, "cohesive_energy_eV_per_atom": 3.5, "band_gap_eV": 1.39, "gap_is_direct": false, "least_direct_gap_eV": 1.41, "density_g_per_cm3": 4.23, "volume_Å3_per_atom": 29.18, "magnetic_order": "none", "formation_energy_with_spin_orbit_eV_per_atom": -0.228, "band_gap_with_spin_orbit_eV": 1.17, "least_direct_gap_with_spin_orbit_eV": 1.19, "dimensions_of_bonding": 3, "is_polar": true, "nearest_neighbours_Å": {"Al–Sb": 2.66}, "neighbours": {"Al": "4 Sb (3 at 2.66 and 1 at 2.67 Å) [tetrahedron]", "Sb": "4 Al (3 at 2.66 and 1 at 2.67 Å) [tetrahedron]"}, "lowest_mixture_of_other_formulas": [{"formula": "Al", "share_of_atoms": 0.5}, {"formula": "Sb", "share_of_atoms": 0.5}], "energy_above_that_mixture_meV_per_atom": -230}, "measured": ["Measured on AlSb (F-43m): band gap 1.65 eV (300 K).", "Measured on AlSb (phase not stated): band gap 1.6 eV (indirect, conduction minimum at X).", "Measured on AlSb (zincblende, F-43m): cohesive energy 165 kcal/mol.", "Measured on AlSb (zincblende, F-43m): cohesive energy 165 kcal/mol, or 3.58 eV per atom.", "Measured on AlSb (F-43m): cohesive energy 160 kcal/mol, or 3.47 eV per atom.", "Measured on AlSb (sphalerite, F-43m): density 4.218 g/cm³.", "Measured on AlSb (F-43m): density 4218 kg/m³ (298 K).", "Measured on AlSb (F-43m): density 4.26 g/cm³ (300 K).", "Measured on AlSb (sphalerite, F-43m): formation enthalpy -12.44 kcal/mol (298 K, extrapolated from 800 K with constant ΔCp, solid-electrolyte emf).", "Measured on AlSb (F-43m): formation enthalpy -50.4 kJ/mol (298 K, tabulated standard enthalpy).", "Measured on AlSb (zincblende, F-43m): formation enthalpy -50.4 kJ/mol, or -0.261 eV/atom (298.15 K).", "Measured on AlSb (zincblende, F-43m): smallest direct gap 2.3 eV (0 K, at zone centre).", "Measured on AlSb (F-43m): smallest direct gap 2.2 eV.", "Measured on AlSb (zincblende, F-43m): smallest direct gap 2.4 eV.", "Measured on AlSb (F-43m): volume 28.86 Å³/atom (diffraction)."], "notes_on_the_results": {"notes": ["The crystal lies 8 meV per atom above another structure of this formula, a measured one (COD 9008832) in space group F-43m. That structure has a formation energy of −0.238 eV per atom and 29.2 Å³ per atom, and is listed with 2 atoms in its primitive cell. On its own mesh of k-points, that structure's gap is 1.4 eV in r²SCAN+rVV10.", "No moments survive from a start with parallel spins.", "The band gap is indirect, from Γ to M. The least direct gap lies at Γ."]}, "run_times": {"relaxation_and_ground_state": ["The learned potential PET-MAD, first guess at the structure, which DFT may not use (4 atoms): 9 s on 4 vCPUs (Intel Xeon).", "r²SCAN+rVV10 single point, 3 runs (4 atoms): from 5 s (75 k-points) to 14 s (108 k-points, spin-polarised) on 4 vCPUs (AMD EPYC), summing to 25 s.", "r²SCAN+rVV10 relaxation (4 atoms, 108 k-points, 4 steps): 17 s on 4 vCPUs (AMD EPYC).", "r²SCAN+rVV10 single point with band energies, 2 runs (4 atoms, 108 k-points): 6 s (bands at 23 k-points) and 9 s (bands at 64 k-points) on 4 vCPUs (AMD EPYC).", "r²SCAN+rVV10+SOC single point with band energies (4 atoms, 75 k-points, bands at 8 k-points): 14 s on 4 vCPUs (AMD EPYC).", "r²SCAN+rVV10+SOC single point with band energies (4 atoms, 75 k-points, with a search for the band edges over many further k-points): 17 s on 16 vCPUs (AMD EPYC).", "Together these used 9.9 vCPU-minutes."]}}